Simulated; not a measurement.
{"formula": "VCrB4", "space_group": "Immm", "property": "electric field gradients and quadrupole couplings", "method": {"name": "r²SCAN", "program": "dft", "known_error": "In our tests on 74 crystals, none a known magnet or with a U, 83 quadrupole couplings lay typically 10% from the measured ones, but small ones can be far off, and in four salts with nearly degenerate d orbitals Fe's Mössbauer splittings were mostly 1.6 to 3 times too large."}, "notes": ["The gradients are for atoms at rest. Vzz is the tensor's principal value of largest size. A coupling is the size of eQVzz/h, for the isotope's tabulated quadrupole moment Q (Stone, IAEA, INDC(NDS)-0833, 2021).", "The gradients are those of the magnetic state, whose order, uneven filling of the orbitals or slight distortion can give a site a gradient or an asymmetry that the structure's symmetry forbids. Where it makes a site's atoms differ, the largest is given. An NQR line leaves out the hyperfine field of that order, which would split it.", "The remaining notes are on the crystal's structure and ground state.", "r²SCAN puts the magnetic metals Cr, Fe and Co too low in energy beside many of their compounds, so one that has been made can seem unstable, most of all where that element is among its competing phases.", "r²SCAN can give a metal moments that are too large, or that the real one lacks, and can choose the wrong order."], "caution": "Some of these results are doubtful; see the notes after them.", "structure": {"cell": {"a": 2.969, "b": 5.124, "c": 6.21}, "sites": [["V", "2a", 0, 0, 0], ["Cr", "2c", 0.5, 0.5, 0], ["B", "8l", 0, 0.3334, 0.2496]], "relaxed_in": "r²SCAN", "starting_structure": "a calculated one from the Open Quantum Materials Database"}, "values": {"sites": {"V": {"Vzz_1e21_V_per_m2": -0.28, "asymmetry": 0.41, "isotope": "51V", "quadrupole_coupling_size_MHz": 0.355, "highest_NQR_line_MHz": 0.075}, "Cr": {"Vzz_1e21_V_per_m2": -2.31, "asymmetry": 0.38, "isotope": "53Cr", "quadrupole_coupling_size_MHz": 8.38, "highest_NQR_line_MHz": 4.29}, "B": {"Vzz_1e21_V_per_m2": 0.54, "asymmetry": 0.05, "Vzz_axis": "at 79° to its shortest bond (to B)", "isotope": "11B", "quadrupole_coupling_size_MHz": 0.533, "highest_NQR_line_MHz": 0.267}}}, "ground_state": {"method": "r²SCAN", "program": "dft", "energy_above_hull_meV_per_atom": 18, "magnetic_order": "antiferromagnetic", "kind_of_order_is_decided_in_this_method": false}, "notes_on_the_results": {"notes": ["Among the atoms of B, Vzz lies along 2 different directions.", "By Löwdin's projections, B's p orbital along the axis of Vzz holds 0.90 electrons, and the two across it 0.88 each on average. These counts move charge from anions to cations, so they compare only between sites with like neighbours, and to about 0.03 electron. In our tests an imbalance of under 0.2 electron followed the gradient poorly.", "At V and Cr, a coarser mesh of k-points may change the gradient by up to a quarter, or by 0.04 × 10²¹ V/m² where it is small.", "The remaining notes are on the crystal's structure and ground state.", "Another structure of this formula, one from the Materials Project in space group P6/mmm, lies 18 meV per atom below the crystal.", "The magnetic order is undecided, since the lowest states are too close to rank with confidence."]}, "run_times": {"this_property": ["r²SCAN single point with electric field gradients, 2 runs (12 atoms, spin-polarised): 15 s (924 k-points) and 25 s (1,890 k-points) on 16 vCPUs (AMD EPYC).", "r²SCAN single point (12 atoms, 1,152 k-points, spin-polarised): 23 s on 16 vCPUs (AMD EPYC).", "Together these used 17 vCPU-minutes."]}}